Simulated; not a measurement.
{"formula": "ZrNb2B6", "space_group": "P6/mmm", "property": "Bader charges", "method": {"name": "r²SCAN, with Bader's analysis of the density", "program": "our DFT code", "known_error": "In our tests on over 100 crystals, our DFT code's and VASP's mean charges of an element differed by 0.01 e in the median, and by about 0.3 e at most, in perchlorates, where our DFT code's match a calculation with all the electrons."}, "notes": ["A Bader charge is not an oxidation state: in a salt it's usually smaller, and in an alloy it also counts how the atoms share the space.", "Our own script averages the atoms' charges, and gives any maximum of the density on a bond between two like atoms of a non-metal or metalloid to those atoms.", "Electrons between the atoms, as in an electride, count as an atom's unless the density has a maximum there."], "values": {"mean_charges_e": {"Zr": 1.65, "Nb": 1.39, "B": -0.74}, "mean_basin_volumes_Å3": {"Zr": 11.1, "Nb": 11.8, "B": 8.5}}, "structure": {"cell": {"a": 5.41, "c": 3.393}, "sites": [["Zr", "1a", 0, 0, 0], ["Nb", "2c", "1/3", "2/3", 0], ["B", "6k", 0.3357, 0, 0.5]], "relaxed_in": "r²SCAN", "starting_structure": "a calculated one from the Alexandria database"}, "ground_state": {"method": "r²SCAN", "program": "our DFT code", "energy_above_hull_meV_per_atom": 8, "magnetic_order": "none"}, "notes_on_the_results": {"notes": ["The remaining notes are on the crystal's structure and ground state.", "Another structure of this formula, one from our own calculations in space group P6/mmm too but with its atoms arranged differently, lies 7 meV per atom below the crystal."]}, "run_times": {"this_property": ["Our DFT code, r²SCAN single point with Bader charges (9 atoms, 1,215 k-points): 14 s on 4 vCPUs (AMD EPYC)."]}}